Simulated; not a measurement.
{"material": "ZrBi on AlN(10-10)", "family": "contacts to nitride semiconductors", "design": {"semiconductor": "AlN", "face": "(10-10)", "contact": "ZrBi"}, "name": "ZrBi on AlN(10-10)", "semiconductor": "AlN", "semiconductor_face": "(10-10)", "contact": "ZrBi", "contact_structure": "relaxed from COD 8100032", "contact_space_group": "Cmcm", "spin": "none, so any magnetic order is left out", "terminating_element": null, "segregated_element": null, "method": "Periodic cells of alternating semiconductor and contact, each with two interfaces and its own orientation of the contact, which takes the strain. The learned potential PET-MAD chose each cell's endings and arrangement. Our DFT code then relaxed all but the semiconductor's middle in r²SCAN (PAW, 480 eV). A barrier joins r²SCAN's Fermi level to the bulk's HSE06 band edges through the electrostatic potential in that middle, with spin–orbit coupling in the valence edge. It and the interface energy are means of the cell's two interfaces. The interface energy is against the bulk semiconductor and the strained contact, whose strain energy is the learned potential's, at the chemical potentials given, which are in the middle of any range that is left free, and against the pure element for any added atoms. That with no reservoir has each cell at the potentials that favour it least, of those that the two crystals allow. A relaxation has settled once its forces are under 0.12 eV/Å and the next step promises under 0.03 eV, or once they are under 0.35 eV/Å and two steps have gained under 0.03 eV.", "check_against_measurements": {"summary": "This method failed its comparison with measurements on such contacts. Against published electron barriers of 13 contacts on GaN and AlN, it was 1.16 eV off (root mean square), though studies of n-type and p-type layers differ by more than that among themselves. Within one study, the difference between two contacts was 1.00 eV off, which is worse than the 0.42 eV of predicting none. AlGaN₂, BN, most compounds and interface energies are unchecked. That comparison came before the search was made to favour stoichiometric faces, and a rerun of most of its cases was still worse than predicting none. The calculated gaps of GaN and AlN are 3.15 and 5.61 eV, against a measured 3.43 (Liu et al., MRS Proceedings) and 6.02 (Physical Review B 82, 075208, 2010). So these values are this method's, and aren't known to be a real contact's.", "properties": {}}, "notes": ["with one cell, the barrier is that of the arrangement found, and another search could give a different one", "every interface is clean and at 0 K; the search lets the outer 3 to 4 Å of each crystal mix, which for a reactive metal can take up most or all of the contact, as that may be only 11 Å thick", "the search is short and can miss the lowest arrangement, and the barriers have no image lowering or band bending", "the k-mesh is shifted to leave out the zone's centre, so states at a band's very edge aren't sampled; a negative barrier means that the Fermi level lies in the band, and its size is rough", "VASP supplied the band edges' small steps from the k-mesh to the true extrema, and the spin–orbit shift", "in choosing the cells, any more or less N than a stoichiometric face has was priced at whichever end of the semiconductor's range of chemical potentials favours it least"], "electron_barrier_eV": 2.31, "hole_barrier_eV": 3.3, "hse06_band_gap_eV": 5.61, "interface_energy_J_per_m2": 1.75, "interface_energy_with_no_reservoir_J_per_m2": 1.96, "values_are": "means over the cells", "cells_without_a_result": 0, "barrier_standard_error_eV": 0.27, "barrier_standard_error_is": "from the 0.27 eV by which such a contact's cells usually scatter", "chemical_potentials_against_the_elements_eV": {"Al": -1.63, "N": -1.63, "Zr": -0.48, "Bi": -0.48}, "cells": [{"contact_face": "(001)", "contact_strains_percent": [5.0, -6.9], "area_angstrom2": 61.8, "formula": "Al71Bi21N72Zr21", "electron_barrier_eV": 2.31, "hole_barrier_eV": 3.3, "interface_energy_J_per_m2": 1.75, "k_mesh": [4, 4, 1], "largest_force_eV_per_angstrom": 0.025, "relaxation_settled": true, "thickest_mixed_layer_angstrom": 0.0, "contact_atoms": 42, "contact_atoms_over_3.6_angstrom_from_the_semiconductors": 30, "structure_from_the_learned_potential": {"lattice_angstrom": [[3.106, 4.974, 0.0], [-9.318, 4.974, 0.0], [3.17, -2.218, 42.039]], "species": ["Bi", "Bi", "Bi", "Zr", "Zr", "Zr", "Bi", "Bi", "Zr", "Bi", "Zr", "Zr", "N", "N", "N", "Al", "Al", "N", "Al", "Al", "Al", "Al", "N", "N", "Al", "Al", "N", "N", "N", "N", "N", "Al", "Al", "N", "Al", "Al", "N", "N", "N", "N", "Al", "Al", "Al", "Al", "Al", "N", "Al", "N", "Al", "N", "Al", "N", "Al", "N", "Al", "N", "Al", "N", "Al", "N", "Al", "N", "Al", "N", "Al", "N", "Al", "N", "Al", "N", "Al", "N", "Al", "N", "Al", "N", "Al", "N", "Al", "N", "Al", "N", "Al", "N", "Al", "N", "Al", "N", "Al", "N", "Al", "N", "Al", "N", "Al", "N", "Al", "N", "Al", "N", "Al", "N", "Al", "N", "Al", "N", "Al", "N", "Al", "N", "Al", "N", "Al", "N", "Al", "N", "Al", "N", "Al", "N", "Al", "N", "Al", "N", "Al", "Al", "Al", "Al", "N", "N", "N", "N", "N", "Al", "N", "Al", "Al", "Al", "N", "N", "Al", "Al", "N", "N", "N", "Al", "N", "Al", "Al", "Al", "N", "N", "N", "N", "Al", "Zr", "Zr", "Zr", "Bi", "Bi", "Bi", "Bi", "Bi", "Bi", "Zr", "Zr", "Zr", "Bi", "Bi", "Bi", "Zr", "Zr", "Zr", "Zr", "Zr", "Zr", "Bi", "Bi", "Bi", "Bi", "Bi", "Bi", "Zr", "Zr", "Zr"], "cartesian_positions_angstrom": [[-2.752, 3.715, -16.389], [-4.482, 7.44, -16.2], [2.455, 5.327, -16.196], [-1.661, 6.526, -16.236], [-7.047, 5.552, -16.239], [0.2, 3.423, -16.013], [-0.442, 5.549, -13.763], [-5.436, 5.099, -13.772], [-6.284, 8.044, -13.657], [0.185, 1.805, -13.401], [-2.79, 3.568, -13.369], [-3.162, 7.154, -13.251], [-6.226, 8.102, -11.386], [-3.093, 3.173, -11.249], [-3.119, 7.924, -11.223], [-6.215, 9.966, -11.157], [-6.206, 4.856, -11.16], [-0.007, 3.08, -11.14], [-0.015, 4.907, -11.101], [-3.098, 5.062, -11.054], [-7.749, 7.469, -10.378], [-4.724, 7.446, -10.356], [-7.738, 5.552, -10.354], [1.543, 5.585, -10.337], [-1.512, 7.477, -10.313], [-1.56, 2.511, -10.32], [-4.717, 5.555, -10.272], [-1.511, 5.6, -10.237], [-4.675, 8.055, -8.573], [1.574, 3.074, -8.57], [-4.654, 3.088, -8.531], [-7.761, 4.978, -8.504], [1.555, 4.973, -8.499], [-1.569, 3.078, -8.524], [-4.67, 4.976, -8.46], [-1.547, 4.972, -8.451], [0.004, 0.6, -7.644], [-3.112, 5.577, -7.615], [-6.226, 5.572, -7.615], [0.014, 5.564, -7.61], [0.007, 2.498, -7.638], [-3.113, 7.472, -7.632], [-6.213, 7.47, -7.622], [-3.108, 2.49, -7.604], [-3.107, 4.987, -5.807], [-3.107, 3.09, -5.832], [0.004, 4.979, -5.807], [0.003, 3.081, -5.849], [-6.215, 4.984, -5.809], [-3.109, 8.061, -5.847], [0.001, 0.017, -5.821], [-6.211, 8.065, -5.844], [-4.659, 2.501, -4.931], [-1.553, 5.576, -4.931], [-1.553, 2.501, -4.931], [1.553, 5.576, -4.931], [-4.659, 7.475, -4.931], [-4.659, 5.576, -4.931], [1.553, 2.501, -4.931], [-7.765, 5.576, -4.931], [-1.553, 4.988, -3.138], [-1.553, 3.089, -3.138], [1.553, 4.988, -3.138], [1.553, 3.089, -3.138], [-4.659, 4.988, -3.138], [-4.659, 3.089, -3.138], [-7.765, 4.988, -3.138], [-4.659, 8.062, -3.138], [-3.106, 2.501, -2.242], [0.0, 5.576, -2.242], [0.0, 2.501, -2.242], [0.0, 0.602, -2.242], [-3.106, 7.475, -2.242], [-3.106, 5.576, -2.242], [-6.212, 7.475, -2.242], [-6.212, 5.576, -2.242], [0.0, 4.988, -0.448], [0.0, 3.089, -0.448], [0.0, 0.014, -0.448], [-6.212, 8.062, -0.448], [-3.106, 4.988, -0.448], [-3.106, 3.089, -0.448], [-6.212, 4.988, -0.448], [-3.106, 8.062, -0.448], [-1.553, 2.501, 0.448], [1.553, 5.576, 0.448], [1.553, 2.501, 0.448], [-7.765, 5.576, 0.448], [-4.659, 2.501, 0.448], [-1.553, 5.576, 0.448], [-4.659, 7.475, 0.448], [-4.659, 5.576, 0.448], [1.553, 4.988, 2.242], [1.553, 3.089, 2.242], [-7.765, 4.988, 2.242], [-4.659, 8.062, 2.242], [-1.553, 4.988, 2.242], [-1.553, 3.089, 2.242], [-4.659, 4.988, 2.242], [-4.659, 3.089, 2.242], [0.0, 2.501, 3.138], [0.0, 0.602, 3.138], [-6.212, 7.475, 3.138], [-6.212, 5.576, 3.138], [-3.106, 2.501, 3.138], [0.0, 5.576, 3.138], [-3.106, 7.475, 3.138], [-3.106, 5.576, 3.138], [0.0, 0.014, 4.931], [-6.212, 8.062, 4.931], [-6.212, 4.988, 4.931], [-3.106, 8.062, 4.931], [0.0, 4.988, 4.931], [0.0, 3.089, 4.931], [-3.106, 4.988, 4.931], [-3.106, 3.089, 4.931], [1.553, 2.501, 5.819], [-7.762, 5.578, 5.844], [-4.661, 7.476, 5.814], [-4.663, 5.579, 5.835], [-1.552, 2.498, 5.815], [1.548, 5.574, 5.844], [-4.656, 2.496, 5.806], [-1.549, 5.571, 5.837], [-1.547, 4.974, 7.611], [-4.668, 4.982, 7.608], [1.545, 4.985, 7.622], [-7.754, 4.992, 7.625], [-4.646, 3.083, 7.612], [-4.663, 8.067, 7.631], [-1.551, 3.08, 7.635], [1.554, 3.088, 7.638], [-3.105, 5.569, 8.49], [-3.096, 7.468, 8.461], [-0.001, 0.611, 8.512], [-3.101, 2.466, 8.488], [-6.213, 7.461, 8.499], [-0.001, 2.511, 8.522], [-0.012, 5.553, 8.564], [-6.204, 5.573, 8.571], [-3.129, 4.954, 10.235], [3.066, 5.008, 10.266], [-3.074, 8.076, 10.264], [-3.147, 3.056, 10.31], [0.058, 3.125, 10.349], [-6.171, 4.986, 10.383], [-6.223, 8.064, 10.355], [-0.001, 5.036, 10.397], [-4.618, 7.445, 11.101], [-1.593, 7.374, 11.129], [1.583, 5.664, 11.204], [-4.569, 5.584, 11.226], [-7.808, 5.499, 11.246], [-1.662, 5.494, 11.277], [-7.743, 7.398, 11.234], [-1.555, 2.631, 11.626], [-3.302, 5.916, 13.103], [-5.343, 9.456, 13.114], [1.043, 3.752, 13.703], [-3.902, 2.975, 13.848], [-6.178, 6.18, 14.1], [0.016, 1.251, 15.52], [-3.84, 8.072, 15.503], [-1.684, 4.842, 15.547], [-4.604, 5.043, 16.389], [-6.818, 8.168, 16.397], [-2.68, 1.917, 16.477], [0.706, 4.418, 18.458], [-4.54, 2.757, 18.539], [-6.607, 5.956, 18.462], [-2.197, 4.711, 18.425], [-4.317, 7.946, 18.423], [-0.158, 1.464, 18.43], [-2.604, 1.77, 20.566], [-4.715, 5.058, 20.58], [-6.77, 8.341, 20.566], [-1.813, 4.766, 21.318], [-3.89, 8.004, 21.326], [0.278, 1.419, 21.337], [1.034, 4.683, 22.906], [-4.161, 2.967, 22.911], [-6.22, 6.213, 23.024], [-1.272, 2.793, 23.637], [-3.314, 5.926, 23.702], [-5.421, 9.174, 23.631]]}, "structure_relaxed_in_r2scan": {"lattice_angstrom": [[3.106, 4.974, 0.0], [-9.318, 4.974, 0.0], [3.035, -2.202, 41.999]], "species": ["Bi", "Bi", "Bi", "Zr", "Zr", "Zr", "Bi", "Bi", "Zr", "Bi", "Zr", "Zr", "N", "N", "N", "Al", "Al", "N", "Al", "Al", "Al", "Al", "N", "N", "Al", "Al", "N", "N", "N", "N", "N", "Al", "Al", "N", "Al", "Al", "N", "N", "N", "N", "Al", "Al", "Al", "Al", "Al", "N", "Al", "N", "Al", "N", "Al", "N", "Al", "N", "Al", "N", "Al", "N", "Al", "N", "Al", "N", "Al", "N", "Al", "N", "Al", "N", "Al", "N", "Al", "N", "Al", "N", "Al", "N", "Al", "N", "Al", "N", "Al", "N", "Al", "N", "Al", "N", "Al", "N", "Al", "N", "Al", "N", "Al", "N", "Al", "N", "Al", "N", "Al", "N", "Al", "N", "Al", "N", "Al", "N", "Al", "N", "Al", "N", "Al", "N", "Al", "N", "Al", "N", "Al", "N", "Al", "N", "Al", "N", "Al", "N", "Al", "Al", "Al", "Al", "N", "N", "N", "N", "N", "Al", "N", "Al", "Al", "Al", "N", "N", "Al", "Al", "N", "N", "N", "Al", "N", "Al", "Al", "Al", "N", "N", "N", "N", "Al", "Zr", "Zr", "Zr", "Bi", "Bi", "Bi", "Bi", "Bi", "Bi", "Zr", "Zr", "Zr", "Bi", "Bi", "Bi", "Zr", "Zr", "Zr", "Zr", "Zr", "Zr", "Bi", "Bi", "Bi", "Bi", "Bi", "Bi", "Zr", "Zr", "Zr"], "cartesian_positions_angstrom": [[-2.802, 3.613, -16.342], [-4.344, 7.487, -16.179], [2.491, 5.296, -16.045], [-1.625, 6.338, -16.33], [-7.041, 5.633, -16.312], [0.177, 3.46, -16.149], [-0.555, 5.535, -13.74], [-5.495, 5.087, -13.821], [-6.261, 8.078, -13.71], [0.151, 1.924, -13.403], [-2.907, 3.551, -13.366], [-3.231, 7.118, -13.218], [-6.221, 8.13, -11.367], [-3.092, 3.191, -11.217], [-3.127, 7.937, -11.203], [-6.213, 9.994, -11.19], [-6.202, 4.869, -11.192], [-0.0, 3.099, -11.106], [-0.018, 4.927, -11.124], [-3.094, 5.088, -11.083], [-7.736, 7.486, -10.392], [-4.737, 7.466, -10.359], [-7.732, 5.569, -10.35], [1.545, 5.6, -10.329], [-1.513, 7.486, -10.324], [-1.56, 2.525, -10.329], [-4.722, 5.571, -10.266], [-1.51, 5.612, -10.225], [-4.673, 8.067, -8.552], [1.576, 3.084, -8.551], [-4.657, 3.096, -8.516], [-7.76, 4.991, -8.53], [1.556, 4.984, -8.524], [-1.566, 3.087, -8.506], [-4.671, 4.984, -8.482], [-1.546, 4.98, -8.469], [0.006, 0.605, -7.639], [-3.112, 5.581, -7.61], [-6.224, 5.578, -7.61], [0.015, 5.569, -7.605], [0.01, 2.505, -7.647], [-3.114, 7.479, -7.64], [-6.212, 7.478, -7.627], [-3.108, 2.497, -7.614], [-3.108, 4.989, -5.82], [-3.108, 3.091, -5.822], [0.005, 4.981, -5.82], [0.003, 3.083, -5.837], [-6.216, 4.986, -5.822], [-3.109, 8.061, -5.835], [0.001, 0.019, -5.836], [-6.211, 8.066, -5.831], [-4.659, 2.501, -4.931], [-1.553, 5.576, -4.931], [-1.553, 2.501, -4.931], [1.553, 5.576, -4.931], [-4.659, 7.475, -4.931], [-4.659, 5.576, -4.931], [1.553, 2.501, -4.931], [-7.765, 5.576, -4.931], [-1.553, 4.988, -3.138], [-1.553, 3.089, -3.138], [1.553, 4.988, -3.138], [1.553, 3.089, -3.138], [-4.659, 4.988, -3.138], [-4.659, 3.089, -3.138], [-7.765, 4.988, -3.138], [-4.659, 8.062, -3.138], [-3.106, 2.501, -2.242], [0.0, 5.576, -2.242], [0.0, 2.501, -2.242], [0.0, 0.602, -2.242], [-3.106, 7.475, -2.242], [-3.106, 5.576, -2.242], [-6.212, 7.475, -2.242], [-6.212, 5.576, -2.242], [0.0, 4.988, -0.448], [0.0, 3.089, -0.448], [0.0, 0.014, -0.448], [-6.212, 8.062, -0.448], [-3.106, 4.988, -0.448], [-3.106, 3.089, -0.448], [-6.212, 4.988, -0.448], [-3.106, 8.062, -0.448], [-1.553, 2.501, 0.448], [1.553, 5.576, 0.448], [1.553, 2.501, 0.448], [-7.765, 5.576, 0.448], [-4.659, 2.501, 0.448], [-1.553, 5.576, 0.448], [-4.659, 7.475, 0.448], [-4.659, 5.576, 0.448], [1.553, 4.988, 2.242], [1.553, 3.089, 2.242], [-7.765, 4.988, 2.242], [-4.659, 8.062, 2.242], [-1.553, 4.988, 2.242], [-1.553, 3.089, 2.242], [-4.659, 4.988, 2.242], [-4.659, 3.089, 2.242], [0.0, 2.501, 3.138], [0.0, 0.602, 3.138], [-6.212, 7.475, 3.138], [-6.212, 5.576, 3.138], [-3.106, 2.501, 3.138], [0.0, 5.576, 3.138], [-3.106, 7.475, 3.138], [-3.106, 5.576, 3.138], [0.0, 0.014, 4.931], [-6.212, 8.062, 4.931], [-6.212, 4.988, 4.931], [-3.106, 8.062, 4.931], [0.0, 4.988, 4.931], [0.0, 3.089, 4.931], [-3.106, 4.988, 4.931], [-3.106, 3.089, 4.931], [1.554, 2.502, 5.833], [-7.761, 5.576, 5.834], [-4.662, 7.477, 5.828], [-4.664, 5.579, 5.827], [-1.551, 2.499, 5.829], [1.551, 5.575, 5.83], [-4.658, 2.498, 5.818], [-1.551, 5.573, 5.822], [-1.553, 4.981, 7.614], [-4.674, 4.987, 7.621], [1.548, 4.991, 7.629], [-7.754, 4.995, 7.637], [-4.653, 3.087, 7.603], [-4.664, 8.067, 7.625], [-1.551, 3.084, 7.629], [1.558, 3.092, 7.631], [-3.11, 5.574, 8.477], [-3.099, 7.474, 8.486], [0.004, 0.617, 8.503], [-3.106, 2.475, 8.498], [-6.211, 7.469, 8.528], [0.002, 2.516, 8.536], [-0.014, 5.563, 8.527], [-6.21, 5.578, 8.565], [-3.14, 4.964, 10.248], [3.074, 5.026, 10.283], [-3.078, 8.081, 10.263], [-3.161, 3.07, 10.288], [0.074, 3.142, 10.329], [-6.18, 4.992, 10.414], [-6.206, 8.081, 10.347], [-0.007, 5.049, 10.373], [-4.615, 7.454, 11.159], [-1.593, 7.392, 11.157], [1.566, 5.715, 11.12], [-4.58, 5.592, 11.211], [-7.812, 5.533, 11.263], [-1.652, 5.499, 11.227], [-7.728, 7.434, 11.25], [-1.556, 2.652, 11.593], [-3.282, 5.936, 13.142], [-5.35, 9.436, 13.147], [1.06, 3.852, 13.683], [-3.872, 2.95, 13.816], [-6.157, 6.16, 14.16], [0.123, 1.317, 15.513], [-3.809, 8.095, 15.453], [-1.727, 4.801, 15.633], [-4.549, 5.052, 16.411], [-6.733, 8.246, 16.381], [-2.666, 1.784, 16.397], [0.764, 4.459, 18.443], [-4.442, 2.808, 18.48], [-6.492, 6.091, 18.44], [-2.11, 4.768, 18.531], [-4.225, 8.104, 18.401], [-0.038, 1.439, 18.44], [-2.575, 1.778, 20.542], [-4.663, 5.068, 20.523], [-6.707, 8.372, 20.51], [-1.814, 4.851, 21.408], [-3.876, 8.071, 21.329], [0.294, 1.467, 21.345], [1.054, 4.602, 22.806], [-4.153, 2.994, 22.837], [-6.214, 6.211, 22.908], [-1.292, 2.758, 23.596], [-3.345, 5.997, 23.747], [-5.416, 9.151, 23.664]]}}], "notes_on_the_results": {"notes": ["the search could add or remove atoms at the chemical potentials given, as if from a reservoir, and the interface energy includes what that gained; had the two crystals been their only source, with pure elements left over, the same cells would give 1.96 J/m², or less if those elements reacted in turn"]}, "run_times": ["structure search with the learned potential PET-MAD (185 atoms): 929 s on 16 vCPUs (AMD EPYC).", "r²SCAN relaxation in our DFT code (185 atoms): 311 s on 16 vCPUs (Intel Xeon).", "r²SCAN single point in our DFT code (185 atoms): 1,108 s on 16 vCPUs (Intel Xeon)."]}